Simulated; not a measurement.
{"formula": "Sc2O3", "space_group": "Ia-3", "property": "the elastic constants, and the bulk, shear and Young's moduli, in HSE06+D3", "method": {"name": "small strains in HSE06, starting from the crystal as relaxed in HSE06+D3", "program": "dft", "run_in": "HSE06+D3", "as_run": ["The DFT code strained the relaxed crystal in HSE06+D3. Its stresses are corrected for a coarse k-mesh by runs of r²SCAN+rVV10."], "in_general": "The crystal is relaxed in HSE06, with D3 dispersion if its ground state is in HSE06+D3 or has layers, chains or molecules, and strained slightly along each independent direction, in its magnetic order. Each cell's atoms are relaxed on a coarse k-mesh, and r²SCAN's change of stress on a fine one corrects for that, except in magnetic, correlated or nearly gapless insulators. The moduli are Hill's means at 0 K. The DFT code relaxes the crystal and each strained cell's atoms, and gives the stresses. Our own scripts combine them and fit the constants."}, "notes": ["The DFT code strained the relaxed crystal in HSE06+D3. Its stresses are corrected for a coarse k-mesh by runs of r²SCAN+rVV10."], "structure": {"cell": {"a": 9.749}, "sites": [["Sc", "8a", 0, 0, 0], ["Sc", "24d", 0.2859, 0, 0.25], ["O", "48e", 0.0955, 0.1416, 0.6311]], "relaxed_in": "HSE06+D3", "starting_structure": "a measured one from the Crystallography Open Database"}, "values": {"bulk_modulus_in_HSE06+D3_in_GPa": 192, "shear_modulus_in_HSE06+D3_in_GPa": 91, "Young's_modulus_in_HSE06+D3_in_GPa": 236}, "notes_on_the_results": {"notes": ["Elastic constants in GPa (atoms relaxed under strains of about 1%): C₁₁ = 301, C₁₂ = 138, C₄₄ = 97.9.", "A polycrystal, by Hill's mean: bulk modulus 192 GPa, shear modulus 91.0 GPa, Young's modulus 236 GPa, Poisson's ratio 0.30.", "Held at the hybrid's lattice and not its own, and with its atoms relaxed, r²SCAN+rVV10 gives a bulk modulus of 202 GPa and a shear modulus of 88.3 GPa."]}, "run_times": {"this_calculation": ["r²SCAN+rVV10 relaxation in a fixed cell for the elastic constants, 3 runs (40 atoms, 4×4×4 k-mesh, 5 steps): 42 s to 2.0 min each on 16 vCPUs (AMD EPYC), summing to 4.1 min.", "HSE06+D3 relaxation in a fixed cell for the elastic constants, 2 runs (40 atoms, 2×2×2 k-mesh, 4 steps): 3.4 to 4.9 min each on 16 vCPUs.", "r²SCAN+rVV10 single point for the elastic constants, 2 runs (40 atoms, 2×2×2 k-mesh): 18 s each on 4 vCPUs (AMD EPYC).", "r²SCAN+rVV10 single point for the elastic constants, 2 runs (40 atoms, 4×4×4 k-mesh): 13 s each on 16 vCPUs (AMD EPYC).", "Together these used 3.4 vCPU-hours."]}}